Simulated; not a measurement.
{"formula": "Mo9O25", "space_group": "Pc", "property": "magnetic ground state among collinear orders", "method": {"name": "r²SCAN+U (U = 2.7 eV on Mo)", "program": "dft", "known_error": "On oxides and halides with a U in our tests, it told rightly whether a magnet has a net moment or is an antiferromagnet in 158 of 184, missed measured ordered moments by 0.3 μB on average, and gave an order to 10 of 11 that really have none. Its competing phases and elements may have used any of our builds. Put on one zero, their energies agreed within 0.13 meV per atom in nine of ten, but about one magnetic run in fifty ended in another state."}, "notes": ["The moments are spins alone, and a site's is that within a sphere whose radius is about 0.4 of its atom's shortest bond. That holds only a third to three quarters of a 4d or 5d ion's spin.", "A label such as Mo8 counts that element's sites, in the structure's order.", "The gap in r²SCAN+U may be too narrow, but a U on Mo or W can also open a gap in a crystal that is really a metal.", "With a U, an order of the d orbitals can distort a crystal far more than it really does."], "caution": "Some of these results are doubtful; see the notes after them.", "values": {"magnetic_order": "antiferromagnetic", "kind_of_order_is_decided_in_this_method": true, "net_moment_μB_per_formula_unit": 0.0, "site_moments_μB": {"Mo8": [1.13, -1.13], "Mo9": [0.03, -0.03], "Mo5": [0.39, -0.39], "Mo2": [0.06, -0.06], "Mo4": [0.05, -0.05], "Mo3": [0.03, -0.03], "O7": [0.05, -0.05], "O16": [0.13, -0.13], "O24": [0.08, -0.08], "O15": [0.07, -0.07], "O23": [0.08, -0.08], "O14": [0.06, -0.06], "O25": [0.07, -0.07], "O9": [0.03, -0.03]}, "list_of_orders": [{"order": "spins opposed in 2/5 of the Mo–Mo pairs at 3.77 Å, all at 5.13 Å and half at 5.59 Å", "energy_meV_per_magnetic_atom": -101}, {"order": "spins opposed in 2/5 of the Mo–Mo pairs at 3.77 Å, none at 5.13 Å and half at 5.59 Å", "energy_meV_per_magnetic_atom": -90}, {"order": "another order (1.2 μB on only 1/3 of the Mo)", "energy_meV_per_magnetic_atom": -60}, {"order": "parallel spins (1.2 μB on only 1/3 of the Mo)", "energy_meV_per_magnetic_atom": -60}, {"order": "parallel spins (0.5 to 1.2 μB on Mo)", "energy_meV_per_magnetic_atom": 0}]}, "structure": {"cell": {"a": 6.788, "b": 5.518, "c": 27.994, "beta": 96.11}, "sites": [["Mo", "2a", 0, 0.2398, 0], ["Mo", "2a", 0.0808, 0.2554, 0.6616], ["Mo", "2a", 0.1857, 0.2397, 0.3148], ["Mo", "2a", 0.3802, 0.2447, 0.1061], ["Mo", "2a", 0.4947, 0.2585, 0.7629], ["Mo", "2a", 0.5739, 0.2415, 0.4213], ["Mo", "2a", 0.6901, 0.255, 0.5522], ["Mo", "2a", 0.7805, 0.2425, 0.211], ["Mo", "2a", 0.8841, 0.2512, 0.8698], ["O", "2a", 0.0142, 0.0077, 0.3541], ["O", "2a", 0.0258, 0.4888, 0.8508], ["O", "2a", 0.043, 0.2496, 0.9385], ["O", "2a", 0.2288, 0.2436, 0.0364], ["O", "2a", 0.2364, 0.4889, 0.1235], ["O", "2a", 0.2401, 0.0041, 0.6232], ["O", "2a", 0.2837, 0.2531, 0.7086], ["O", "2a", 0.3224, 0.0135, 0.798], ["O", "2a", 0.3286, 0.4799, 0.2956], ["O", "2a", 0.3475, 0.2495, 0.3841], ["O", "2a", 0.5316, 0.2554, 0.483], ["O", "2a", 0.5495, 0.4978, 0.57], ["O", "2a", 0.5569, 0.0031, 0.5691], ["O", "2a", 0.5755, 0.2453, 0.1529], ["O", "2a", 0.6229, 0.003, 0.7394], ["O", "2a", 0.6273, 0.4991, 0.7398], ["O", "2a", 0.6857, 0.248, 0.8232], ["O", "2a", 0.6993, 0.0275, 0.9099], ["O", "2a", 0.7183, 0.4883, 0.4067], ["O", "2a", 0.8594, 0.4907, 0.0139], ["O", "2a", 0.8704, 0.0245, 0.5122], ["O", "2a", 0.8914, 0.2579, 0.5976], ["O", "2a", 0.9404, 0.0127, 0.6815], ["O", "2a", 0.9431, 0.4993, 0.6822], ["O", "2a", 0.9874, 0.2411, 0.2684]], "relaxed_in": "r²SCAN+U (U = 2.7 eV on Mo)", "starting_structure": "a calculated one from the Materials Project"}, "ground_state": {"method": "r²SCAN+U", "program": "dft", "energy_above_hull_meV_per_atom": 5}, "notes_on_the_results": {"notes": ["By their coarse meshes of k-points, the list's energies can be several meV off.", "The crystal's relaxation began in space group P2/c with 68 atoms in the primitive cell, and didn't keep that symmetry.", "Spins are opposed in half of the Mo5–Mo8 pairs at 3.75 Å. The pairs that O bridges at over 140° are Mo–O–Mo at 3.75 Å (173 to 177°), half opposed.", "This is the lowest state found from 19 collinear starts. The list's distances and energies, per magnetic atom, are from rougher runs with fewer k-points, on the structure relaxed from parallel spins. The order that ends lowest has half at 3.77 Å and half at 5.59 Å opposed. With the two compared states relaxed and with the full k-points, this state lies 58 meV per magnetic atom below parallel spins. The list leaves out further states, from −66 up. In the list, the state at 0 is a metal. The atoms that count as magnetic here are 2/9 of the Mo.", "The electrons with a U may settle in several states, and this is the lowest that a search found in this cell. The orbitals with a U have less symmetry than the starting structure, and the atoms were free to follow."]}}